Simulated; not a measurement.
{"formula": "Tm(HCO2)3", "space_group": "R3m", "property": "electric field gradients and quadrupole couplings", "method": {"name": "r²SCAN", "program": "our DFT code", "known_error": "In our tests on 74 crystals, 83 quadrupole couplings of various elements lay typically 10% from the measured ones, and within 25% four times in five, though small ones can be far off."}, "notes": ["The gradients are for atoms at rest. Vzz is the tensor's principal value of largest size. A coupling is the size of eQVzz/h, for the isotope's tabulated quadrupole moment Q (Stone, IAEA, INDC(NDS)-0833, 2021). A site's number counts its element's sites in the structure's order.", "Our tests had no ²H. Where water or a CH₃, NH₃ or NH₄ group turns, a measured coupling is an average, and can be far smaller.", "Any hyperfine field from the 4f moments of Tm is left out.", "The remaining notes are on the crystal's structure and ground state.", "Tm is calculated as trivalent, with its 4f electrons held in the core, so their moment and levels are left out. Its PAW file is pslibrary's, regenerated with an added f projector that was set by agreement with VASP.", "Tm's empty 4f level may really lie below the conduction band, and narrow the gap.", "The gap in r²SCAN is usually too narrow, unless a real 4f level lies inside it."], "caution": "Some of these results are doubtful; see the notes after them.", "structure": {"cell": {"a": 10.248, "c": 3.908}, "sites": [["Tm", "3a", 0, 0, 0], ["H", "9b", 0.1613, 0.8387, 0.4809], ["C", "9b", 0.1794, 0.8206, 0.2134], ["O", "9b", 0.1302, 0.8698, 0.9833], ["O", "9b", 0.2497, 0.7503, 0.159]], "relaxed_in": "r²SCAN", "starting_structure": "a calculated one from the Materials Project"}, "values": {"sites": {"Tm": {"Vzz_1e21_V_per_m2": null}, "H": {"Vzz_1e21_V_per_m2": 2.38, "asymmetry": 0.06, "isotope": "2H", "quadrupole_coupling_size_MHz": 0.164, "highest_NQR_line_MHz": 0.126}, "C": {"Vzz_1e21_V_per_m2": 4.55, "asymmetry": 0.68}, "O1": {"Vzz_1e21_V_per_m2": -12.5, "asymmetry": 0.52, "Vzz_axis": "at 84° to its shortest bond (to C)", "isotope": "17O", "quadrupole_coupling_size_MHz": 7.71, "highest_NQR_line_MHz": 2.21}, "O2": {"Vzz_1e21_V_per_m2": -10.0, "asymmetry": 0.93, "Vzz_axis": "at 89° to its shortest bond (to C)", "isotope": "17O", "quadrupole_coupling_size_MHz": 6.21, "highest_NQR_line_MHz": 1.66}}}, "ground_state": {"method": "r²SCAN", "program": "our DFT code", "energy_above_hull_meV_per_atom": 132, "magnetic_order_without_4f_moments": "none"}, "notes_on_the_results": {"notes": ["In 10²¹ V/m², Vzz comes out as +1.01 (asymmetry 0.00) at Tm. That isn't given as a value, since the 4f electrons are frozen as a round shell, which leaves out their own gradient.", "By Löwdin's projections, O1's p orbital along the axis of Vzz holds 1.80 electrons, and the two across it 1.51 each on average; O2's p orbital along the axis of Vzz holds 1.78 electrons, and the two across it 1.52 each on average. These counts move charge from anions to cations, so they compare only between sites with like neighbours, and to about 0.03 electron. In our tests such counts followed large changes of a gradient, but not always those of about 10%.", "Where the asymmetry is near 1, Vzz's sign and axis say little."]}, "run_times": {"this_property": ["Our DFT code, r²SCAN single point with electric field gradients (13 atoms, 432 k-points): 10 s on 4 vCPUs (AMD EPYC).", "Our DFT code, r²SCAN single point (13 atoms, 432 k-points): 14 s on 4 vCPUs (AMD EPYC).", "Together these used 96 vCPU-seconds."]}}